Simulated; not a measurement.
{"formula": "Rb3IrO4", "space_group": "I4/mmm", "property": "refractive index and optical absorption", "method": {"name": "r²SCAN by independent particles, moved to HSE06's gap, without excitons, local fields, phonons or spin–orbit coupling", "program": "dft", "known_error": "We have no test on magnets, and in our tests on 54 other crystals with direct gaps over 1.2 eV, it missed the refractive index measured below the gap by 3% on average."}, "notes": ["Spin–orbit coupling, which is left out, may change the gap and this spectrum.", "The onsets share the error of HSE06's gap. In our one test on a magnet of a 4d or 5d metal HSE06's gap was about 2 eV wider than the measured one, and in 44 magnetic insulators of 3d metals it missed by 0.7 eV on average.", "The remaining notes are on the crystal's structure and ground state.", "The magnetic orders were compared without spin–orbit coupling, which is strong on Ir, and can change which is lowest.", "r²SCAN can choose the wrong magnetic order, or give one to a crystal that really has none."], "caution": "Some of these results are doubtful; see the notes after them.", "structure": {"cell": {"a": 6.542, "c": 7.416}, "sites": [["Rb", "2a", 0, 0, 0], ["Rb", "4d", 0, 0.5, 0.25], ["Ir", "2b", 0, 0, 0.5], ["O", "8h", 0.2999, 0.2999, 0]], "relaxed_in": "r²SCAN", "starting_structure": "a calculated one, made by putting other elements into a structure from the Materials Project or the Crystallography Open Database and relaxing it with the learned potential PET-OMat"}, "values": {"refractive_index_at_long_wavelengths": 1.98, "electronic_permittivity": 3.94, "refractive_index_at_589_nm": 2.1, "refractive_index_at_589_nm_by_polarisation": {"across c": 2.27, "along c": 1.69}, "birefringence_at_long_wavelengths": 0.448, "birefringence_at_589_nm": 0.588, "abbe_number": null, "onset_of_direct_absorption_at_1_per_μm_eV": 1.94, "onset_above_band_gap_eV": 0.2, "onset_of_direct_absorption_at_10_per_μm_eV": 2.77, "direct_absorption_at_589_nm_per_μm": 1.0, "efficiency_of_an_ideal_solar_cell_0.5_μm_thick_by_direct_absorption_percent": 12.5}, "ground_state": {"method": "r²SCAN", "program": "dft", "energy_above_hull_meV_per_atom": 0, "magnetic_order": "antiferromagnetic", "kind_of_order_is_decided_in_this_method": false}, "notes_on_the_results": {"notes": ["Every transition is moved up by 1.22 eV, which makes the least direct gap 1.78 eV, as in HSE06. The band gap in HSE06 is 1.74 eV, and without phonons nothing is absorbed between the two.", "The transition across r²SCAN's least direct gap is forbidden or nearly so: its Kane energy 2|p|²/m is under 0.01 eV. The first transition at that point whose mean Kane energy is 1 eV or more lies 2.51 eV higher.", "Some polarisation reaches 1 per μm at 1.87 eV, and each has done so by 2.46 eV. But they don't all reach it at once until 2.75 eV. By axis, it is first reached at 2.13 eV across c and 1.89 eV along c.", "Up to 9 eV, the mean ε₂, smoothed by 0.1 eV, has 5 peaks, of which the lowest in energy and the most prominent are 0.19 at 2.0 eV, 11 at 4.1 eV, 5.5 at 5.1 eV and 2.2 at 7.6 eV.", "Light of 589 nm lies above the direct gap, so the index there is the real part of a complex one, which we haven't tested and which can change fast with the wavelength. The mean index rises by 0.0748 from 656 to 486 nm, for an Abbe number of 14.6, which doesn't count, since the crystal absorbs at or near those wavelengths.", "Sunlight (AM1.5G) offers 21.2 mA/cm² above the band gap of 1.74 eV, of which a film 500 nm thick on a mirror, with no reflection at its front, absorbs 9.5. With only the radiative loss of a perfect absorber with that gap, a film's efficiency would be 12.5%. That is as uncertain as the absorption near the edge.", "The shift exceeds the gap that it corrects, so the strength of the absorption near the edge is uncertain. Where that absorption is strong, the index is uncertain too, even at long wavelengths. In a magnet one shift for all transitions is crude, and those within an ion's own shell, which colour many such crystals, are missing. If p, d or f levels of Ir form a band edge, spin–orbit coupling mixes them, which can brighten a weak or forbidden transition, though not one that parity forbids, and can shrink the spread between polarisations.", "The order of its spins splits polarisations that the given structure makes alike, so the spread of the onsets is unsure, and the birefringence may owe something to that order.", "HSE06 can hold up moments and open a false gap in a compound of a 4d or 5d metal that is really a metal, as many ruthenates and molybdates are.", "The remaining notes are on the crystal's structure and ground state.", "The magnetic order is undecided, since the lowest states are too close to rank with confidence.", "The gap depends on the order: in r²SCAN and on the same k-points, another state, with a net moment of 2.0 μB per formula unit, has a gap that is 0.18 eV narrower.", "Without a U, the gap in r²SCAN of a compound with moments on an open d shell can be several times too narrow."]}, "run_times": {"this_property": ["HSE06 single point with band energies (16 atoms, 30 k-points, bands at 4 k-points, spin-polarised): 45 s on 16 vCPUs (AMD EPYC).", "r²SCAN single point with independent-particle optics (16 atoms, 128 k-points, 32-point k-mesh for the optics, 140 bands, k·p interpolation between the k-points, spin-polarised): 48 s on 16 vCPUs (AMD EPYC).", "r²SCAN single point with independent-particle optics (16 atoms, 128 k-points, 1 k-point for the optics, 33 empty bands, spin-polarised): 36 s on 16 vCPUs (AMD EPYC).", "Together these used 34 vCPU-minutes."]}}